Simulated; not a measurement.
{"formula": "Sr2Pd6Ge", "space_group": "P-3m1", "property": "electric field gradients and quadrupole couplings", "method": {"name": "r²SCAN", "program": "our DFT code", "known_error": "In our tests on 74 crystals, 83 quadrupole couplings of various elements lay typically 10% from the measured ones, and within 25% four times in five, though small ones can be far off."}, "notes": ["The gradients are for atoms at rest. Vzz is the tensor's principal value of largest size. A coupling is the size of eQVzz/h, for the isotope's tabulated quadrupole moment Q (Stone, IAEA, INDC(NDS)-0833, 2021).", "The gradient at Pd is what is left of large parts that cancel. In our repeats of gradients over 0.3 × 10²¹ V/m² that passed our other checks, our DFT code's and VASP's sizes differed by over a quarter at 3 of 36 sites of Pd and 12 of 55 of Pt."], "caution": "Some of these results are doubtful; see the notes after them.", "values": {"sites": {"Sr": {"Vzz_1e21_V_per_m2": -0.09, "asymmetry": 0.0, "isotope": "87Sr", "quadrupole_coupling_size_MHz": 0.652, "highest_NQR_line_MHz": 0.109}, "Pd": {"Vzz_1e21_V_per_m2": -8.76, "asymmetry": 0.18, "isotope": "105Pd", "quadrupole_coupling_size_MHz": 140, "highest_NQR_line_MHz": 41.7}, "Ge": {"Vzz_1e21_V_per_m2": -7.56, "asymmetry": 0.0, "Vzz_axis": "along c", "isotope": "73Ge", "quadrupole_coupling_size_MHz": 35.8, "highest_NQR_line_MHz": 5.97}}}, "structure": {"cell": {"a": 5.805, "c": 5.864}, "sites": [["Sr", "2d", "1/3", "2/3", 0.1748], ["Pd", "6i", 0.1698, 0.8302, 0.6906], ["Ge", "1a", 0, 0, 0]], "relaxed_in": "r²SCAN", "starting_structure": "a calculated one from the Alexandria database"}, "ground_state": {"method": "r²SCAN", "program": "our DFT code", "energy_above_hull_meV_per_atom": 51, "magnetic_order": "none"}, "notes_on_the_results": {"notes": ["By Löwdin's projections, Ge's p orbital along the axis of Vzz holds 0.95 electrons, and the two across it 0.84 each on average. These counts move charge from anions to cations, so they compare only between sites with like neighbours, and to about 0.03 electron. In our tests an imbalance of under 0.2 electron followed the gradient poorly.", "At Sr and Pd, a coarser mesh of k-points may change the gradient by up to a quarter, or by 0.04 × 10²¹ V/m² where it is small.", "The remaining notes are on the crystal's structure and ground state.", "The crystal lies 51 meV per atom above another structure of this formula, one built by analogy with a form of Ac₂Pd₆Ge, in space group Fm-3m."]}, "run_times": {"this_property": ["Our DFT code, r²SCAN single point with electric field gradients, 2 runs (9 atoms): 19 s (11×11×11 k-mesh) and 42 s (2,688 k-points) on 16 vCPUs (Intel Xeon).", "Our DFT code, r²SCAN single point (9 atoms, 675 k-points): 37 s on 4 vCPUs (Intel Xeon).", "Together these used 19 vCPU-minutes."]}}